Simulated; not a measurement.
{"formula": "NaSn2Sb2", "space_group": "R-3m", "property": "Bader charges", "method": {"name": "r²SCAN+rVV10, with Bader's analysis of the density", "program": "our DFT code", "known_error": "In our tests on over 100 crystals, our DFT code's and VASP's mean charges of an element differed by 0.01 e in the median, and by about 0.3 e at most, in perchlorates, where our DFT code's match a calculation with all the electrons."}, "notes": ["A Bader charge is not an oxidation state: in a salt it's usually smaller, and in an alloy it also counts how the atoms share the space.", "Our own script averages the atoms' charges, and gives any maximum of the density on a bond between two like atoms of a non-metal or metalloid to those atoms.", "Electrons between the atoms, as in an electride, count as an atom's unless the density has a maximum there.", "The values leave out spin–orbit coupling."], "caution": "The crystal's structure or ground state is in some doubt; see the notes after the results.", "values": {"mean_charges_e": {"Na": 0.83, "Sn": 0.29, "Sb": -0.7}, "mean_basin_volumes_Å3": {"Na": 10.7, "Sn": 27.6, "Sb": 42.6}}, "structure": {"cell": {"a": 4.28, "c": 28.565}, "sites": [["Na", "3a", 0, 0, 0], ["Sn", "6c", 0, 0, 0.2067], ["Sb", "6c", 0, 0, 0.4081]], "relaxed_in": "r²SCAN+rVV10", "starting_structure": "a calculated one, made by putting other elements into a structure from the Materials Project or the Crystallography Open Database and relaxing it with the learned potential PET-OMat"}, "ground_state": {"method": "r²SCAN+rVV10", "program": "our DFT code", "energy_above_hull_meV_per_atom": 6, "magnetic_order": "none"}, "notes_on_the_results": {"notes": ["The remaining notes are on the crystal's structure and ground state.", "The crystal lies 6 meV per atom above another structure of this formula, one from our own calculations in space group R-3m too but with its atoms arranged differently."]}, "run_times": {"this_property": ["Our DFT code, r²SCAN+rVV10 single point with Bader charges (5 atoms, 722 k-points): 10 s on 4 vCPUs (AMD EPYC)."]}}